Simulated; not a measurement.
{"formula": "Sc2GaP", "space_group": "Cmcm", "property": "plasma frequency and Fermi velocity", "method": {"name": "r²SCAN", "program": "The DFT code and BoltzTraP2 26.3.1", "known_error": "In our tests on 28 metals, its plasma frequencies missed the measured ones by 13% in the median and were mostly too high, most of all in the magnets Fe and FeSn, at 1.7 and 2.6 times the measured."}, "notes": ["BoltzTraP2 interpolated the bands from 1584 irreducible k-points. The sums over the Fermi surface are at 300 K, without spin–orbit coupling. The plasma frequency is Drude's, unscreened. All electrons are taken to have one mean free path λ, which isn't calculated. Correlations that make electrons heavier are left out."], "values": {"plasma_frequency_eV": 3.07, "rms_fermi_velocity_1e5_m_per_s": 3.92, "resistivity_times_mean_free_path_1e-16_ohm_m2": 22.1, "lowest_plasma_frequency_eV": 1.5, "highest_plasma_frequency_eV": 3.87, "resistivity_times_mean_free_path_along_best_axis_1e-16_ohm_m2": 14.1, "resistivity_times_mean_free_path_along_worst_axis_1e-16_ohm_m2": 90.7}, "structure": {"cell": {"a": 3.861, "b": 21.032, "c": 3.836}, "sites": [["Sc", "4c", 0, 0.0676, 0.25], ["Sc", "4c", 0, 0.3125, 0.25], ["Ga", "4c", 0, 0.4612, 0.25], ["P", "4c", 0, 0.1885, 0.25]], "relaxed_in": "r²SCAN", "starting_structure": "a calculated one from the Alexandria database"}, "ground_state": {"method": "r²SCAN", "program": "dft", "energy_above_hull_meV_per_atom": 8, "magnetic_order": "none"}, "notes_on_the_results": {"notes": ["The plasma frequency is 3.87 eV along a, 3.33 along c and 1.50 along b, with a root mean square of 3.07. On their own k-mesh, these sums have 0.46 states per eV and atom at the Fermi level.", "The resistivity times λ is 14.1 × 10⁻¹⁶ Ω m² along a, 18.6 along c and 90.7 along b, with a harmonic mean of 22.1."]}, "run_times": {"this_property": ["r²SCAN single point with band energies (8 atoms, 280 k-points, bands at 108 k-points): 16 s on 4 vCPUs (AMD EPYC).", "r²SCAN single point with band energies, 6 runs (8 atoms, 280 k-points): from 8 s (bands at 265 k-points) to 21 s (bands at 1,584 k-points) on 16 vCPUs (AMD EPYC), summing to 74 s.", "BoltzTraP2, band interpolation and Boltzmann transport, 4 runs (8 atoms): from 3 s (4 bands, 108 irreducible k-points) to 15 s (5 bands, 1,584 irreducible k-points) on 4 vCPUs (Intel Xeon), summing to 25 s.", "Together these used 22 vCPU-minutes."]}}